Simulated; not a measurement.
{"formula": "Ti3Ni4", "space_group": "R-3", "property": "surface energy and work function", "of": {"face": "(1 4 -5 0)", "termination": "TiNi, with TiNi2 at 0.20 Å beneath it as cut"}, "method": {"name": "r²SCAN on a slab", "program": "dft", "known_error": "In our r²SCAN tests, work functions were 0.2 eV too low on average and up to 0.7 (37 faces of 16 crystals), and five elements' mean surface energies within 21% of measurement; compounds' are untested."}, "notes": ["The slab has no spin, so any moment that Ni would take up at the face is left out.", "The surface stress is rough: in our test on one face of a metal, it went from 0.8 to 1.9 N/m with the mesh and the thickness.", "The slab is bare and stoichiometric. A learned potential (PET-OMat) chose its cut and starting positions, from which r²SCAN relaxed it. A reconstruction may have been missed, and no other thickness was tried."], "values": {"surface_energy_J_per_m2": 2.0, "work_function_eV": 4.27, "tensile_surface_stress_averaged_over_directions_N_per_m": 3.0, "outer_atoms_move_out_from_slab_middle_A": {"Ti": -0.02, "Ni": -0.33}}, "structure": {"cell": {"a": 11.158, "c": 5.004}, "sites": [["Ti", "18f", 0.0427, 0.2193, 0.2181], ["Ni", "3a", 0, 0, 0], ["Ni", "3b", 0, 0, 0.5], ["Ni", "18f", 0.0524, 0.2649, 0.7072]], "relaxed_in": "r²SCAN", "starting_structure": "a calculated one from the Materials Project", "slab": {"atoms": 70, "thickness_A": 10.5, "surface_cell": {"a": 5.0, "b": 17.13, "gamma": 84.4}}}, "ground_state": {"method": "r²SCAN", "program": "dft", "energy_above_hull_meV_per_atom": 16, "magnetic_order": "none"}, "notes_on_the_results": {"notes": ["The cut breaks 32.8 Ti–Ni (2.42 to 2.73 Å), 11.7 Ni–Ni (2.56 to 2.90 Å) and 11.7 Ti–Ti (2.90 to 3.18 Å) bonds per nm², for the two new faces together."]}, "run_times": {"this_property": ["The learned potential PET-OMat, first guess at the structure, which DFT may not use (14 atoms): 8 s on 4 vCPUs (Intel Xeon).", "The learned potential PET-OMat, screening and relaxations of candidate slabs, 4 runs: from 83 s (at most 112 atoms, 1 face) to 4.6 min (at most 112 atoms, 13 faces) on 16 vCPUs, summing to 11 min.", "r²SCAN relaxation in a fixed cell, 6 runs (cell with vacuum): from 54 s (28 atoms, 48 k-points, 4 steps) to 3.0 min (70 atoms, 24 k-points, 7 steps) on 16 vCPUs (AMD EPYC), summing to 14 min.", "r²SCAN single point, 11 runs: from 43 s (14 atoms, 1,215 k-points) to 3.8 min (14 atoms, 1,364 k-points) on 16 vCPUs, summing to 24 min.", "Together these used 13 vCPU-hours.", "These runs were for 6 cuts of its faces together."]}}